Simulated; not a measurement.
{"material": "amorphous Si₅₃B₂₃Ge₁₅Zr₉ oxide", "family": "silicate glasses and oxynitrides", "design": {"base": "Si", "second": "Zr", "second_percent": 9, "third": "B", "third_percent": 23, "fourth": "Ge", "fourth_percent": 15, "nitrogen": 0}, "nominal_atomic_percent": {"B": 7.97, "Ge": 5.2, "O": 65.34, "Si": 18.37, "Zr": 3.12}, "method": "One cell of this glass, which learned potentials quenched from the melt and DFT then relaxed. One cell's values scatter about the glass's. Springs kept the hot anions from pairing. So fast a quench leaves more disorder than a real glass has, and the composition may really crystallise or unmix. VASP then calculated the cells in r²SCAN+rVV10 at one k-point, without spin. A cell counts as relaxed if no force is over 0.15 eV/Å. A learned potential proposes how the ions follow a strain or a field, and directions in which it slides are pinned. That can leave one cell's modulus a fifth too high. The moduli are Voigt's averages, an upper bound. Neighbours are counted within 1.32 times the cation's usual distance to its three nearest anions, and their means are over the cations. The mean bond length averages each kind of bond's median. The formation energy is from the elements' crystals and molecules, whose runs had their own cutoff and k-meshes, with no correction. The electrons' responses are plain r²SCAN's. The spectrum is of independent electrons on a finer mesh, with the empty bands raised by HSE06's shift. Tauc's line is fitted where α is 30,000 to 200,000 per cm, and no gap is given where it ends well below the cells' lowest transitions. The index is at 633 nm, from ε∞ in a finite field, with that spectrum's dispersion.", "check_against_measurements": {"summary": "Against measurements on dense films and bulk glasses of oxides and oxynitrides, this method's mean error, and its root-mean-square error in a change, were: density 1% low and 5% (45 cases); Young's modulus 18% low and 21% (29 cases); index 1% high and 3% (34 cases); dielectric constant κ 3% low and 37% (76 cases); Tauc gap 13% low and 23% (31 cases, and 1 with no value). Over amorphous materials of all sorts, they were 1% high and 2% for 50 bond lengths, and 1% high and 13% for 53 coordination numbers. No formation energy or thermal conductivity was compared.", "properties": {"density": {"bar": "met", "least_change_taken_as_resolved": "12%"}, "Young's modulus": {"bar": "missed, with an error in a change of 21% (23% among films), against a bar of 11% and 64% for predicting no change", "least_change_taken_as_resolved": "26%"}, "refractive index": {"bar": "missed, with an error in a change of 4.1% among films, against a bar of 3.5% and 19% for predicting no change", "least_change_taken_as_resolved": "7%"}, "dielectric constant κ": {"bar": "missed, with an error in a change of 37% (45% among films), against a bar of 15% and 90% for predicting no change", "least_change_taken_as_resolved": "57%"}, "Tauc gap": {"bar": "missed, with an error in a change of 23%, against a bar of 9% and 39% for predicting no change", "least_change_taken_as_resolved": "26%"}, "mean bond length": {"bar": "missed, with an error in a change of 2.7% among films, against a bar of 2% and 22% for predicting no change", "least_change_taken_as_resolved": "4%"}, "mean coordination number": {"bar": "missed, with an error in a change of 13% (15% among films), against a bar of 10% and 69% for predicting no change", "least_change_taken_as_resolved": "17%"}}}, "atoms_in_the_cell": {"B": 8, "Ge": 5, "O": 64, "Si": 18, "Zr": 3}, "density_g_per_cm3": 2.621, "youngs_modulus_gpa": 51.976, "mean_coordination": 3.912, "mean_bond_length_angstrom": 1.65, "formation_energy_ev_per_atom": -2.738, "static_dielectric_constant": 5.08, "refractive_index": 1.542, "tauc_gap_ev": 6.111, "bulk_modulus_gpa": 31.613, "shear_modulus_gpa": 21.198, "electronic_dielectric_constant": 2.345, "hse06_gap_between_levels_at_gamma_ev": 6.051, "failures": [], "structure_from_the_learned_potential": {"cubic_cell_side_angstrom": 11.279, "positions_angstrom": {"B": [[6.365, 4.886, 2.971], [9.291, 7.378, 10.241], [8.229, 6.044, 6.912], [3.635, 0.387, 7.947], [5.438, 8.731, 5.031], [1.151, 9.48, 2.234], [9.391, 1.973, 9.234], [10.417, 0.462, 4.938]], "Ge": [[4.8, 6.145, 0.77], [9.848, 2.97, 5.52], [3.525, 1.958, 0.473], [6.762, 2.511, 4.541], [3.686, 8.901, 7.263]], "O": [[5.327, 5.399, 2.26], [10.407, 6.707, 10.623], [1.955, 6.355, 6.845], [2.386, 0.663, 0.276], [5.331, 2.952, 9.147], [11.089, 10.061, 7.873], [8.904, 2.943, 8.435], [6.674, 8.386, 4.664], [3.177, 6.571, 1.105], [3.432, 11.205, 4.923], [8.827, 0.492, 1.395], [0.722, 4.955, 0.495], [7.936, 10.319, 3.492], [2.535, 8.748, 5.788], [5.482, 1.609, 5.329], [1.957, 9.713, 3.351], [9.198, 7.892, 8.977], [10.4, 1.173, 8.775], [1.473, 6.245, 9.505], [7.644, 5.299, 2.786], [3.069, 10.428, 7.722], [11.149, 1.534, 0.48], [0.6, 10.588, 1.664], [9.039, 7.871, 3.692], [3.521, 1.394, 7.035], [8.862, 1.873, 10.479], [10.585, 3.988, 6.74], [4.46, 8.965, 4.088], [5.645, 7.515, 0.094], [7.051, 9.417, 8.518], [10.724, 10.438, 5.228], [1.61, 6.884, 4.221], [8.103, 2.674, 5.662], [8.773, 5.449, 8.019], [5.187, 8.861, 6.394], [5.152, 1.457, 0.055], [7.273, 1.56, 3.179], [6.822, 0.616, 9.42], [8.311, 7.558, 11.174], [0.041, 8.047, 6.133], [10.842, 5.746, 2.602], [7.037, 8.387, 2.047], [9.767, 0.826, 3.795], [0.955, 8.251, 1.788], [8.55, 5.687, 5.661], [2.023, 4.454, 2.93], [7.397, 7.11, 7.192], [0.416, 10.7, 10.309], [3.55, 4.949, 8.565], [4.269, 0.535, 9.116], [9.451, 3.122, 1.444], [10.142, 3.862, 4.053], [10.857, 4.449, 9.365], [3.482, 7.648, 8.422], [8.964, 9.14, 6.7], [3.624, 2.45, 2.13], [3.106, 3.205, 10.571], [10.724, 1.462, 5.803], [9.099, 10.478, 9.711], [6.024, 3.973, 3.957], [6.93, 9.816, 11.102], [1.054, 2.201, 2.893], [5.053, 4.986, 10.764], [3.063, 2.555, 4.669]], "Si": [[10.578, 10.887, 9.164], [9.527, 1.745, 0.641], [10.533, 9.432, 6.483], [7.476, 10.439, 9.718], [2.474, 2.917, 3.194], [8.113, 8.384, 7.863], [9.82, 4.238, 8.14], [0.839, 0.23, 0.376], [3.882, 1.41, 5.447], [1.447, 7.382, 5.695], [5.467, 1.436, 9.737], [4.251, 4.045, 9.741], [6.993, 8.314, 0.451], [2.592, 6.248, 8.353], [0.242, 5.569, 10.351], [8.429, 0.456, 2.962], [3.077, 9.728, 4.44], [7.718, 8.73, 3.459]], "Zr": [[9.203, 5.886, 3.785], [1.539, 6.386, 2.219], [11.187, 3.729, 2.204]]}}, "structure_relaxed_by_dft": {"cubic_cell_side_angstrom": 11.259, "positions_angstrom": {"B": [[6.335, 4.883, 2.961], [9.269, 7.354, 10.21], [8.18, 6.022, 6.889], [3.628, 0.395, 7.951], [5.432, 8.706, 5.032], [1.133, 9.476, 2.246], [9.379, 1.955, 9.188], [10.415, 0.456, 4.921]], "Ge": [[4.779, 6.148, 0.762], [9.838, 2.971, 5.499], [3.537, 1.976, 0.487], [6.747, 2.51, 4.529], [3.679, 8.887, 7.272]], "O": [[5.297, 5.421, 2.263], [10.385, 6.681, 10.6], [1.957, 6.338, 6.833], [2.389, 0.687, 0.293], [5.342, 2.951, 9.13], [11.079, 10.013, 7.86], [8.881, 2.907, 8.369], [6.669, 8.36, 4.662], [3.144, 6.561, 1.073], [3.428, 11.19, 4.932], [8.811, 0.484, 1.378], [0.71, 4.902, 0.481], [7.925, 10.302, 3.497], [2.519, 8.739, 5.795], [5.476, 1.604, 5.327], [1.95, 9.701, 3.357], [9.183, 7.861, 8.939], [10.392, 1.153, 8.742], [1.467, 6.202, 9.486], [7.622, 5.284, 2.774], [3.06, 10.415, 7.72], [11.126, 1.558, 0.491], [0.59, 10.591, 1.677], [9.047, 7.858, 3.701], [3.515, 1.407, 7.044], [8.862, 1.891, 10.441], [10.57, 4.004, 6.716], [4.448, 8.943, 4.09], [5.613, 7.532, 0.101], [7.036, 9.402, 8.511], [10.72, 10.412, 5.217], [1.612, 6.879, 4.21], [8.094, 2.668, 5.644], [8.721, 5.419, 7.996], [5.175, 8.835, 6.397], [5.164, 1.465, 0.07], [7.271, 1.562, 3.167], [6.831, 0.622, 9.407], [8.275, 7.537, 11.128], [0.029, 8.011, 6.117], [10.818, 5.723, 2.568], [7.047, 8.359, 2.051], [9.77, 0.82, 3.769], [0.924, 8.244, 1.802], [8.496, 5.664, 5.631], [2.016, 4.456, 2.939], [7.355, 7.097, 7.175], [0.428, 10.69, 10.305], [3.563, 4.941, 8.54], [4.275, 0.532, 9.118], [9.403, 3.122, 1.451], [10.135, 3.852, 4.027], [10.806, 4.417, 9.347], [3.462, 7.634, 8.429], [8.937, 9.127, 6.677], [3.648, 2.471, 2.144], [3.117, 3.216, 10.556], [10.715, 1.464, 5.786], [9.098, 10.448, 9.701], [5.992, 3.96, 3.939], [6.928, 9.814, 11.098], [1.079, 2.187, 2.865], [5.068, 4.987, 10.746], [3.053, 2.564, 4.681]], "Si": [[10.577, 10.851, 9.148], [9.495, 1.751, 0.635], [10.511, 9.403, 6.465], [7.474, 10.422, 9.709], [2.484, 2.926, 3.201], [8.086, 8.366, 7.84], [9.781, 4.221, 8.111], [0.844, 0.249, 0.391], [3.874, 1.417, 5.458], [1.446, 7.366, 5.688], [5.476, 1.438, 9.729], [4.266, 4.048, 9.719], [6.978, 8.305, 0.454], [2.591, 6.226, 8.341], [0.229, 5.532, 10.322], [8.422, 0.452, 2.95], [3.069, 9.715, 4.442], [7.716, 8.711, 3.466]], "Zr": [[9.186, 5.869, 3.766], [1.515, 6.378, 2.212], [11.171, 3.693, 2.166]]}}, "run_times": ["melt and quench on the learned potential PET-MAD-S 1.6 (with VASP's single points, to correct its pressure), 6 runs (98 to 101 atoms): 6,378 to 16,834 s each on 4 vCPUs (AMD EPYC, Intel Xeon).", "r²SCAN+rVV10 relaxation in VASP, 6 runs (98 to 101 atoms): 401 to 1,385 s each on 16 vCPUs (AMD EPYC, Intel Xeon).", "r²SCAN response to a field in VASP, 4 runs (98 atoms): 1,730 to 3,724 s each on 16 vCPUs (AMD EPYC).", "r²SCAN response to a field in VASP (again, by damped steps, as the Born charges had missed their sum rule) (98 atoms): 2,982 s on 16 vCPUs (AMD EPYC).", "r²SCAN+rVV10 force constants in VASP, 4 runs (98 atoms): 1,242 to 1,732 s each on 16 vCPUs (AMD EPYC).", "r²SCAN+rVV10 elastic constants in VASP, 6 runs (98 to 101 atoms): 1,840 to 3,839 s each on 16 vCPUs (AMD EPYC, Intel Xeon).", "HSE06 levels in VASP, 4 runs (98 atoms): 141 to 267 s each on 16 vCPUs (AMD EPYC, Intel Xeon).", "r²SCAN optical spectrum in VASP, 4 runs (98 atoms): 717 to 821 s each on 16 vCPUs (AMD EPYC)."]}